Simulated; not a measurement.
{"formula": "In2GeSe4", "space_group": "C2/m", "property": "band gap", "method": {"name": "HSE06, without phonons or spin–orbit coupling, but for the values that name the coupling", "program": "dft"}, "notes": ["HSE06's band edges were sought on its k-mesh, at points where the ground state's bands lie at or near their edges, and where its own levels pointed to a narrower gap. So a place that symmetry doesn't fix is usually taken from those bands, and is only rough.", "Coordinates of k are in the reciprocal axes of the conventional cell."], "structure": {"cell": {"a": 14.169, "b": 3.993, "c": 6.787, "beta": 114.85}, "sites": [["In", "4i", 0.27, 0, 0.2872], ["Ge", "2a", 0, 0, 0], ["Se", "4i", 0.1206, 0, 0.4467], ["Se", "4i", 0.3637, 0, 0.0131]], "relaxed_in": "r²SCAN+rVV10", "starting_structure": "a calculated one from the Alexandria database"}, "values": {"band_gap_eV": 0.55, "gap_type": "indirect", "valence_top_at": "near k = (0, 0.22, 0.5)", "conduction_bottom_at": "zone-boundary point k = (0.5, 0.5, −0.5)", "least_direct_gap_eV": 0.93, "least_direct_gap_at": "zone-boundary point k = (1, 0, −0.5)", "band_gap_with_spin_orbit_eV": 0.54}, "ground_state": {"method": "r²SCAN+rVV10", "program": "dft", "energy_above_hull_meV_per_atom": 64, "band_gap_eV": 0.27, "magnetic_order": "none"}, "notes_on_the_results": {"notes": ["The gap with spin–orbit coupling is HSE06's, less the 0.01 eV that the coupling takes from the gap in r²SCAN on this structure."], "on_the_method": {"known_error": "In our tests on 27 semiconductors to which it gave under 1 eV, HSE06 missed the measured gap by 0.2 eV on average."}}, "run_times": {"this_property": ["HSE06 single point with band energies, 2 runs (7 atoms, 108 k-points): 25 s (bands at 5 k-points) and 48 s (bands at 8 k-points) on 16 vCPUs.", "r²SCAN single point, 2 runs (7 atoms): 5 s (60 k-points) and 7 s (240 k-points) on 4 vCPUs (AMD EPYC).", "r²SCAN single point with band energies, 4 runs (7 atoms, 135 k-points): from 10 s (bands at 79 k-points) to 28 s (bands at 204 k-points) on 4 vCPUs, summing to 66 s.", "r²SCAN+SOC single point with band energies (7 atoms, 96 k-points, with a search for the band edges over many further k-points): 14 s on 16 vCPUs (AMD EPYC).", "Together these used 28 vCPU-minutes.", "Of these, the runs added for a study of the band edges with spin–orbit coupling (methods run: r²SCAN, r²SCAN+SOC) used 8.9 vCPU-minutes.", "A calculation may also rest on runs that weren't added for it."]}}